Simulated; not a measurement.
{"formula": "YScPdAg", "space_group": "P4mm", "property": "optical response and colour of a metal", "method": {"name": "r²SCAN", "program": "dft", "known_error": "In our tests on 21 metals, its reflectance near 633 nm missed the measured one by 4 percentage points in the median, but by 19 to 28 in copper, TiN and AuAl₂, and in an earlier test by 38 in VN."}, "notes": ["The spectrum is that of independent particles, without local fields or spin–orbit coupling. The free electrons' damping isn't calculated, but taken as 0.1 eV. The transitions between bands are smeared by 0.1 eV, and their lifetimes, which would smooth peaks and dips, are left out.", "A reflectance is a flat surface's at normal incidence, and the colour is that of its mirror reflection in daylight. They and ε are means over polarisations. The film is free-standing and has that mean ε, and the sunlight is AM1.5G. The sphere is far smaller than the wavelength, and a value for a range is a mean over photon energy. The dip is the lowest clear local minimum from 390 to 750 nm, and its place is only rough.", "r²SCAN puts the filled d bands of Ag too high, so any transitions from them begin too low, in a true metal by some tenths of an eV.", "The lowest plasmon is taken as the first energy at which ε₁ rises through zero with an ε₂ under 2, or under 5 if that zero is sharp. The strongest peak of energy loss can lie far higher. Over 8 eV ε₁ often grazes zero, so the plasmon can be many eV wide, and another zero could have counted. Its energy hasn't been tested against measurement."], "values": {"unscreened_plasma_energy_of_free_electrons_eV": 5.62, "least_unscreened_plasma_energy_over_polarisations_eV": 5.32, "polarisation_of_plasmon_and_onset": "none, as they are those of the mean ε", "lowest_plasmon_eV": 11.24, "interband_onset_eV": null, "reflectance_percent": {"450 nm": 29, "550 nm": 45, "633 nm": 54, "650 nm": 54}, "permittivity_at_633_nm": {"ε1": -4.5, "ε2": 8.4}, "dip_in_reflectance": {"wavelength_nm": 410, "reflectance_percent": 25}, "interband_ε2": {"0.5 eV": 43, "0.75 eV": 20, "1 eV": 13, "1.25 eV": 10, "1.5 eV": 7.8, "2 eV": 7.7, "3 eV": 5.0, "5 eV": 7.7}, "plasmonic_quality_−ε1/ε2_at_633_nm": 0.53, "colour_CIELAB": {"L*": 73, "a*": 3, "b*": 20, "C*": 20}, "sunlight_absorbed_by_an_opaque_piece_percent": 39, "daylight_through_a_10_nm_film_percent": 52, "width_of_hyperbolic_range_eV": 0.0, "absorption_of_a_small_sphere_in_water_um2_per_um3": {"400 to 700 nm": 31, "700 to 1350 nm": 8.3}, "mean_interband_ε2_from_800_to_2500_nm": 16}, "structure": {"cell": {"a": 3.44, "c": 6.999}, "sites": [["Y", "1a", 0, 0, 0], ["Sc", "1a", 0, 0, 0.4764], ["Pd", "1b", 0.5, 0.5, 0.2645], ["Ag", "1b", 0.5, 0.5, 0.713]], "relaxed_in": "r²SCAN", "starting_structure": "a calculated one from the Alexandria database"}, "ground_state": {"method": "r²SCAN", "program": "dft", "energy_above_hull_meV_per_atom": 33, "magnetic_order": "none"}, "notes_on_the_results": {"notes": ["The free electrons' plasma energy is 5.62 eV (5.8 across c and 5.3 along c). The mean ε₁ first rises through zero at 2.59 eV, but with an ε₂ of 5.6 that is too damped to count as a plasmon. The lowest zero that is sharp, or has little loss, is the plasmon at 11.24 eV.", "Up to 8 eV, the mean ε₂ of the transitions between bands has a local peak of 9.4 at 5.6 eV. It is already over 1 at 0.3 eV, the lowest energy that is looked at, so no onset is given. A clear window, in which it stays under 1 just above the plasmon, is looked for only where the plasmon lies under 5 eV.", "Between 0.5 and 5 eV, a small sphere of it in water absorbs with its most prominent peak at 2.40 eV, where its cross-section for each volume is 38 μm² per μm³ and ε is −1.9 + 6.0i for the polarisation that absorbs most. By 5 eV that cross-section has risen further, to 46. The sphere's plasmon needs ε₁ near −3.5 and a small ε₂.", "From 2.56 eV to 2.64 eV, ε₁ is negative for one polarisation and positive for another. But to count as hyperbolic it has to be larger in size than ε₂ in both, and no such range is 0.05 eV wide. Within that stretch it comes nearest at 2.60 eV, where ε is 0.24 + 5.6i across c and −0.25 + 5.7i along c."]}, "run_times": {"this_property": ["r²SCAN single point with independent-particle optics (4 atoms, 810 k-points, 405-point k-mesh for the optics, 72 bands, k·p interpolation between the k-points): 36 s on 4 vCPUs (AMD EPYC)."]}}